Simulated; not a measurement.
{"series": "recombinative desorption, as the site's atoms change (reaction: H* + H* → H₂(g); crystal: Ge; face: (001)-2×1; cover of the other sites: H; site: two neighbouring top atoms that aren't dimerised, of which only the first reacts)", "what_changes": "the site's atoms", "about": "These values are gathered from the members' own records, and the series may have further members that aren't given here. A pair of members is compared in the methods that have both. The methods disagree on it if two put it in opposite orders, each by more than any stated margin, and it's otherwise too close to tell if one is within that margin. Signs are counted likewise. A percentage is null where the mean size is within the margin. Agreement between methods doesn't show that they're right.", "quantities": [{"quantity": "the barrier from the lowest earlier minimum on the surface to the saddle, in eV", "methods_and_checks": [{"for": ["with both atoms from the first of two neighbouring top atoms that aren't dimerised (GeH–H and GeH–H)"], "about": "Plane-wave PAW DFT on slabs in the DFT code, with no zero-point terms. A learned potential proposed the structures, r²SCAN+rVV10 converged them, and any other method is a single point on those. This sort of step missed our check against measurements. Against 6 measured barriers to the desorption of H₂ from Si, Ge and diamond, and of HCl and HBr from Ge, with zero-point terms added and the lowest of our mechanisms for each, r²SCAN+rVV10 was off by 0.33 eV on average (15% of their mean size), and too high in 4. On the same structures the error was 0.34 eV (15%) in HSE06-D3(BJ), 0.43 eV (19%) in rev-vdW-DF2, 0.49 eV (21%) in RPBE. Of 8 differences over 0.3 eV between those cases, r²SCAN+rVV10 had the right sign in 8, and was off by 0.63 eV (39%) on average. Most of the references rest on desorption peaks with an assumed prefactor, and are uncertain by about 15%. The largest misses, on diamond, are each for one mechanism. RPBE has no dispersion term, so can put a state that dispersion binds, as it does a large adsorbed molecule, far too high. The methods' agreement is therefore also counted without it. A value “on a cluster” is a hybrid's on the slab, corrected to the named method on a cluster that is cut from it, and so isn't independent of that hybrid's."}, {"for": ["with both atoms from the first of two neighbouring top atoms that aren't dimerised (GeH–H and SnH–H)"], "about": "Plane-wave PAW DFT on slabs in the DFT code, with no zero-point terms. A learned potential proposed the structures, r²SCAN+rVV10 converged them, and any other method is a single point on those. This sort of step missed our check against measurements. Against 6 measured barriers to the desorption of H₂ from Si, Ge and diamond, and of HCl and HBr from Ge, with zero-point terms added and the lowest of our mechanisms for each, r²SCAN+rVV10 was off by 0.33 eV on average (15% of their mean size), and too high in 4. On the same structures the error was 0.34 eV (15%) in HSE06-D3(BJ), 0.43 eV (19%) in rev-vdW-DF2, 0.49 eV (21%) in RPBE. Of 8 differences over 0.3 eV between those cases, r²SCAN+rVV10 had the right sign in 8, and was off by 0.63 eV (39%) on average. Most of the references rest on desorption peaks with an assumed prefactor, and are uncertain by about 15%. The largest misses, on diamond, are each for one mechanism. RPBE has no dispersion term, so can put a state that dispersion binds, as it does a large adsorbed molecule, far too high. The methods' agreement is therefore also counted without it."}], "members": [{"member": "with both atoms from the first of two neighbouring top atoms that aren't dimerised (GeH–H and GeH–H)", "note": "Its own record lists a doubt.", "r²SCAN+rVV10": 1.66, "CCSD(T) on a cluster": 1.83, "HSE06-D3(BJ)": 1.73, "rev-vdW-DF2": 1.5, "RPBE": 1.56, "ωB97M-V": 1.83}, {"member": "with both atoms from the first of two neighbouring top atoms that aren't dimerised (GeH–H and SnH–H)", "note": "Its own record lists a doubt.", "r²SCAN+rVV10": 1.66, "HSE06-D3(BJ)": 1.73, "rev-vdW-DF2": 1.49, "RPBE": 1.55, "ωB97M-V": 1.82}], "agreement": {"margin": 0.03, "all methods but CCSD(T) on a cluster and RPBE": {"on_each_member's_sign": {"agree": 2, "disagree": 0}, "on_each_pair's_order": {"agree": 0, "disagree": 0, "too_close_to_tell": 1}}, "all methods": {"on_each_member's_sign": {"agree": 2, "disagree": 0}, "on_each_pair's_order": {"agree": 0, "disagree": 0, "too_close_to_tell": 1}}, "HSE06-D3(BJ) against r²SCAN+rVV10": {"on_each_member's_sign": {"agree": 2, "disagree": 0}, "on_each_pair's_order": {"agree": 0, "disagree": 0, "too_close_to_tell": 1}, "mean_difference": 0.07, "mean_absolute_difference_as_percent_of_the_mean_size": 4.2, "mean_absolute_difference_in_changes_between_members_as_percent_of_their_mean_size": null}, "rev-vdW-DF2 against r²SCAN+rVV10": {"on_each_member's_sign": {"agree": 2, "disagree": 0}, "on_each_pair's_order": {"agree": 0, "disagree": 0, "too_close_to_tell": 1}, "mean_difference": -0.165, "mean_absolute_difference_as_percent_of_the_mean_size": 9.9, "mean_absolute_difference_in_changes_between_members_as_percent_of_their_mean_size": null}, "ωB97M-V against r²SCAN+rVV10": {"on_each_member's_sign": {"agree": 2, "disagree": 0}, "on_each_pair's_order": {"agree": 0, "disagree": 0, "too_close_to_tell": 1}, "mean_difference": 0.165, "mean_absolute_difference_as_percent_of_the_mean_size": 9.9, "mean_absolute_difference_in_changes_between_members_as_percent_of_their_mean_size": null}, "RPBE against r²SCAN+rVV10": {"on_each_member's_sign": {"agree": 2, "disagree": 0}, "on_each_pair's_order": {"agree": 0, "disagree": 0, "too_close_to_tell": 1}, "mean_difference": -0.105, "mean_absolute_difference_as_percent_of_the_mean_size": 6.3, "mean_absolute_difference_in_changes_between_members_as_percent_of_their_mean_size": null}}}, {"quantity": "the largest rise on the whole way from the reactants to the products, any desorption included, in eV", "methods_and_checks": [{"for": ["with both atoms from the first of two neighbouring top atoms that aren't dimerised (GeH–H and GeH–H)"], "about": "Plane-wave PAW DFT on slabs in the DFT code, with no zero-point terms. A learned potential proposed the structures, r²SCAN+rVV10 converged them, and any other method is a single point on those. This sort of step missed our check against measurements. Against 6 measured barriers to the desorption of H₂ from Si, Ge and diamond, and of HCl and HBr from Ge, with zero-point terms added and the lowest of our mechanisms for each, r²SCAN+rVV10 was off by 0.33 eV on average (15% of their mean size), and too high in 4. On the same structures the error was 0.34 eV (15%) in HSE06-D3(BJ), 0.43 eV (19%) in rev-vdW-DF2, 0.49 eV (21%) in RPBE. Of 8 differences over 0.3 eV between those cases, r²SCAN+rVV10 had the right sign in 8, and was off by 0.63 eV (39%) on average. Most of the references rest on desorption peaks with an assumed prefactor, and are uncertain by about 15%. The largest misses, on diamond, are each for one mechanism. RPBE has no dispersion term, so can put a state that dispersion binds, as it does a large adsorbed molecule, far too high. The methods' agreement is therefore also counted without it. A value “on a cluster” is a hybrid's on the slab, corrected to the named method on a cluster that is cut from it, and so isn't independent of that hybrid's."}, {"for": ["with both atoms from the first of two neighbouring top atoms that aren't dimerised (GeH–H and SnH–H)"], "about": "Plane-wave PAW DFT on slabs in the DFT code, with no zero-point terms. A learned potential proposed the structures, r²SCAN+rVV10 converged them, and any other method is a single point on those. This sort of step missed our check against measurements. Against 6 measured barriers to the desorption of H₂ from Si, Ge and diamond, and of HCl and HBr from Ge, with zero-point terms added and the lowest of our mechanisms for each, r²SCAN+rVV10 was off by 0.33 eV on average (15% of their mean size), and too high in 4. On the same structures the error was 0.34 eV (15%) in HSE06-D3(BJ), 0.43 eV (19%) in rev-vdW-DF2, 0.49 eV (21%) in RPBE. Of 8 differences over 0.3 eV between those cases, r²SCAN+rVV10 had the right sign in 8, and was off by 0.63 eV (39%) on average. Most of the references rest on desorption peaks with an assumed prefactor, and are uncertain by about 15%. The largest misses, on diamond, are each for one mechanism. RPBE has no dispersion term, so can put a state that dispersion binds, as it does a large adsorbed molecule, far too high. The methods' agreement is therefore also counted without it."}], "members": [{"member": "with both atoms from the first of two neighbouring top atoms that aren't dimerised (GeH–H and GeH–H)", "note": "Its own record lists a doubt.", "r²SCAN+rVV10": 1.66, "CCSD(T) on a cluster": 1.83, "HSE06-D3(BJ)": 1.73, "rev-vdW-DF2": 1.5, "RPBE": 1.56, "ωB97M-V": 1.83}, {"member": "with both atoms from the first of two neighbouring top atoms that aren't dimerised (GeH–H and SnH–H)", "note": "Its own record lists a doubt.", "r²SCAN+rVV10": 1.66, "HSE06-D3(BJ)": 1.73, "rev-vdW-DF2": 1.49, "RPBE": 1.55, "ωB97M-V": 1.82}], "agreement": {"margin": 0.03, "all methods but CCSD(T) on a cluster and RPBE": {"on_each_member's_sign": {"agree": 2, "disagree": 0}, "on_each_pair's_order": {"agree": 0, "disagree": 0, "too_close_to_tell": 1}}, "all methods": {"on_each_member's_sign": {"agree": 2, "disagree": 0}, "on_each_pair's_order": {"agree": 0, "disagree": 0, "too_close_to_tell": 1}}, "HSE06-D3(BJ) against r²SCAN+rVV10": {"on_each_member's_sign": {"agree": 2, "disagree": 0}, "on_each_pair's_order": {"agree": 0, "disagree": 0, "too_close_to_tell": 1}, "mean_difference": 0.07, "mean_absolute_difference_as_percent_of_the_mean_size": 4.2, "mean_absolute_difference_in_changes_between_members_as_percent_of_their_mean_size": null}, "rev-vdW-DF2 against r²SCAN+rVV10": {"on_each_member's_sign": {"agree": 2, "disagree": 0}, "on_each_pair's_order": {"agree": 0, "disagree": 0, "too_close_to_tell": 1}, "mean_difference": -0.165, "mean_absolute_difference_as_percent_of_the_mean_size": 9.9, "mean_absolute_difference_in_changes_between_members_as_percent_of_their_mean_size": null}, "ωB97M-V against r²SCAN+rVV10": {"on_each_member's_sign": {"agree": 2, "disagree": 0}, "on_each_pair's_order": {"agree": 0, "disagree": 0, "too_close_to_tell": 1}, "mean_difference": 0.165, "mean_absolute_difference_as_percent_of_the_mean_size": 9.9, "mean_absolute_difference_in_changes_between_members_as_percent_of_their_mean_size": null}, "RPBE against r²SCAN+rVV10": {"on_each_member's_sign": {"agree": 2, "disagree": 0}, "on_each_pair's_order": {"agree": 0, "disagree": 0, "too_close_to_tell": 1}, "mean_difference": -0.105, "mean_absolute_difference_as_percent_of_the_mean_size": 6.3, "mean_absolute_difference_in_changes_between_members_as_percent_of_their_mean_size": null}}}, {"quantity": "the reaction energy, in eV", "methods_and_checks": [{"for": ["with both atoms from the first of two neighbouring top atoms that aren't dimerised (GeH–H and GeH–H)"], "about": "Plane-wave PAW DFT on slabs in the DFT code, with no zero-point terms. A learned potential proposed the structures, r²SCAN+rVV10 converged them, and any other method is a single point on those. This sort of step missed our check against measurements. Against 6 measured barriers to the desorption of H₂ from Si, Ge and diamond, and of HCl and HBr from Ge, with zero-point terms added and the lowest of our mechanisms for each, r²SCAN+rVV10 was off by 0.33 eV on average (15% of their mean size), and too high in 4. On the same structures the error was 0.34 eV (15%) in HSE06-D3(BJ), 0.43 eV (19%) in rev-vdW-DF2, 0.49 eV (21%) in RPBE. Of 8 differences over 0.3 eV between those cases, r²SCAN+rVV10 had the right sign in 8, and was off by 0.63 eV (39%) on average. Most of the references rest on desorption peaks with an assumed prefactor, and are uncertain by about 15%. The largest misses, on diamond, are each for one mechanism. RPBE has no dispersion term, so can put a state that dispersion binds, as it does a large adsorbed molecule, far too high. The methods' agreement is therefore also counted without it. A value “on a cluster” is a hybrid's on the slab, corrected to the named method on a cluster that is cut from it, and so isn't independent of that hybrid's."}, {"for": ["with both atoms from the first of two neighbouring top atoms that aren't dimerised (GeH–H and SnH–H)"], "about": "Plane-wave PAW DFT on slabs in the DFT code, with no zero-point terms. A learned potential proposed the structures, r²SCAN+rVV10 converged them, and any other method is a single point on those. This sort of step missed our check against measurements. Against 6 measured barriers to the desorption of H₂ from Si, Ge and diamond, and of HCl and HBr from Ge, with zero-point terms added and the lowest of our mechanisms for each, r²SCAN+rVV10 was off by 0.33 eV on average (15% of their mean size), and too high in 4. On the same structures the error was 0.34 eV (15%) in HSE06-D3(BJ), 0.43 eV (19%) in rev-vdW-DF2, 0.49 eV (21%) in RPBE. Of 8 differences over 0.3 eV between those cases, r²SCAN+rVV10 had the right sign in 8, and was off by 0.63 eV (39%) on average. Most of the references rest on desorption peaks with an assumed prefactor, and are uncertain by about 15%. The largest misses, on diamond, are each for one mechanism. RPBE has no dispersion term, so can put a state that dispersion binds, as it does a large adsorbed molecule, far too high. The methods' agreement is therefore also counted without it."}], "members": [{"member": "with both atoms from the first of two neighbouring top atoms that aren't dimerised (GeH–H and GeH–H)", "note": "Its own record lists a doubt.", "r²SCAN+rVV10": 0.91, "CCSD(T) on a cluster": 1.14, "HSE06-D3(BJ)": 0.95, "rev-vdW-DF2": 0.57, "RPBE": 0.43, "ωB97M-V": 1.11}, {"member": "with both atoms from the first of two neighbouring top atoms that aren't dimerised (GeH–H and SnH–H)", "note": "Its own record lists a doubt.", "r²SCAN+rVV10": 0.68, "HSE06-D3(BJ)": 0.72, "rev-vdW-DF2": 0.37, "RPBE": 0.21, "ωB97M-V": 0.91}], "agreement": {"margin": 0.03, "all methods but CCSD(T) on a cluster and RPBE": {"on_each_member's_sign": {"agree": 2, "disagree": 0}, "on_each_pair's_order": {"agree": 1, "disagree": 0}}, "all methods": {"on_each_member's_sign": {"agree": 2, "disagree": 0}, "on_each_pair's_order": {"agree": 1, "disagree": 0}}, "HSE06-D3(BJ) against r²SCAN+rVV10": {"on_each_member's_sign": {"agree": 2, "disagree": 0}, "on_each_pair's_order": {"agree": 1, "disagree": 0}, "mean_difference": 0.04, "mean_absolute_difference_as_percent_of_the_mean_size": 5.0, "mean_absolute_difference_in_changes_between_members_as_percent_of_their_mean_size": 0.0}, "rev-vdW-DF2 against r²SCAN+rVV10": {"on_each_member's_sign": {"agree": 2, "disagree": 0}, "on_each_pair's_order": {"agree": 1, "disagree": 0}, "mean_difference": -0.325, "mean_absolute_difference_as_percent_of_the_mean_size": 40.9, "mean_absolute_difference_in_changes_between_members_as_percent_of_their_mean_size": 13.0}, "ωB97M-V against r²SCAN+rVV10": {"on_each_member's_sign": {"agree": 2, "disagree": 0}, "on_each_pair's_order": {"agree": 1, "disagree": 0}, "mean_difference": 0.215, "mean_absolute_difference_as_percent_of_the_mean_size": 27.0, "mean_absolute_difference_in_changes_between_members_as_percent_of_their_mean_size": 13.0}, "RPBE against r²SCAN+rVV10": {"on_each_member's_sign": {"agree": 2, "disagree": 0}, "on_each_pair's_order": {"agree": 1, "disagree": 0}, "mean_difference": -0.475, "mean_absolute_difference_as_percent_of_the_mean_size": 59.7, "mean_absolute_difference_in_changes_between_members_as_percent_of_their_mean_size": 4.3}}}]}